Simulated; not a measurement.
{"subject": "Segregation of Cu in place of Ru to the Σ5 (210)[001] symmetric tilt boundary of RuAl (CsCl type)", "series": ["Guests in place of Ru at the Σ5 (210)[001] symmetric tilt boundary of RuAl (CsCl type), in which the guest changes", "Cu in place of Ru at the grain boundaries of RuAl (CsCl type), in which the boundary changes"], "method": "Plane-wave PAW r²SCAN, at a cutoff of 450 eV, with no spin–orbit coupling, zero-point energy or entropy. The periodic cell has 204 sites and one guest for every 1.19 nm² of the boundary, 8.9 Å from its images. Its size is fixed, and its second boundary, whose atoms are held, is 11.6 Å away. The learned potential PET-MAD proposed forms at the boundary from 59 starts. r²SCAN relaxed 6 of those forms, mostly the likeliest to be lowest. The perfect crystal, in a cell of 128 sites, was searched likewise. Throughout, the perfect crystal included, the guest replaces one Ru atom. It may prefer another sort of site, which isn't compared here. A guest beside a vacancy wasn't tried, and a large one may lie lower there. Relaxations ran to 0.015 eV/Å, looser than the program's default, on 3 k-points with a Gaussian smearing of 0.25 eV. Each energy is a single point on 20 k-points, at a smearing of 0.15 eV, with a search for lower electronic states, extrapolated to no smearing. In those the program solves a few k-points and interpolates to the rest, which isn't its default, and the search's trials take a coarser mesh. The other cells' meshes are about as dense. The other methods are such single points on r²SCAN's lowest structures, scaled to their own volume of RuAl: PBEsol (360 eV, lengths × 0.9975) and RPBE (360 eV, lengths × 1.0131). Neighbours are an element's atoms up to 1.25 times as far as its nearest. A Bader charge is left out where the program warned that the basins are ill-defined. A segregation energy is a form's energy less that of the guest's lowest form in the perfect crystal, so a negative one means that the boundary binds it. Whether the guest would dissolve or precipitate isn't tested.", "known_errors": "In our tests on 6 cases in conducting compounds, twice the area moved the lowest segregation energy by 0.03 eV on average (3% of the mean size, and at most 0.05 eV), and the change in the work of separation by 0.02 eV on average (2% of the mean size, and at most 0.03 eV). Harder searches on other potentials found a form over 0.05 eV lower, in the bulk or at the boundary, in 1 of 20 random cases, and on the faces in 1 of 20. The wider cells were of NiAl, RuAl and TiN, the searches were in those, ZrN and TaN, and neither had a silicide or an antisite.", "lab_check": "Too few measurements could be compared to pass or fail our segregation energies in conducting compounds. Against the only one, a loosely measured free energy in NiAl, r²SCAN bound the guest too strongly, by 438% of the measured size.", "clean_boundary": {"method": "r²SCAN", "crystal": "CsCl type", "sigma": 5, "disorientation_deg": 36.87, "energy_J_m2": 1.198, "excess_volume_A": 0.22, "work_of_separation_J_m2": 3.83, "roomiest_hole_radius_A": 2.08, "roomiest_hole_radius_in_the_bulk_A": 1.67, "repeat_in_coincidence_cells": 2, "found_by": "A search of 1,671 trials on interatomic potentials, ranked by the learned PET-MAD, varied the grains' slide, the boundary's number of atoms and its repeat, at the crystal's composition. r²SCAN relaxed the lowest candidates, and this is the lowest of those that ended soundly, or the simplest that ties with it."}, "in_the_perfect_crystal": [{"form": "in place of Ru", "r²SCAN": {"site_without_the_guest": {"neighbours": "8 Al at a mean 2.58 Å and 6 Ru at a mean 2.98 Å", "Voronoi_volume_A3": 13.3}, "guest_to_neighbours_A": {"Al": [2.64, 2.64, 2.64, 2.64, 2.64, 2.64, 2.64, 2.64], "Ru": [2.93, 2.93, 2.93, 2.93, 2.93, 2.93]}, "guest_Voronoi_volume_A3": 13.7, "largest_move_of_the_host_A": 0.06, "guest_Bader_charge_e": -0.72}}], "at_the_boundary": [{"form": "in place of Ru, 0.8 Å from the plane (the roomiest site)", "such_places_per_nm2": 2.51, "r²SCAN": {"site_without_the_guest": {"neighbours": "3 Al at a mean 2.67 Å and 8 Ru at a mean 2.77 Å", "Voronoi_volume_A3": 15.0}, "guest_to_neighbours_A": {"Al": [2.35, 2.8, 2.84], "Ru": [2.56, 2.56, 2.62, 2.62, 2.81, 2.81, 3.13, 3.13]}, "guest_Voronoi_volume_A3": 14.9, "largest_move_of_the_host_A": 0.15, "guest_Bader_charge_e": -0.2, "segregation_energy_eV": 0.05}}, {"form": "in place of Ru, 1.5 Å from the plane", "such_places_per_nm2": 2.51, "r²SCAN": {"site_without_the_guest": {"neighbours": "8 Al at a mean 2.55 Å and 6 Ru at a mean 3.10 Å", "Voronoi_volume_A3": 13.2}, "guest_to_neighbours_A": {"Al": [2.5, 2.5, 2.52, 2.52, 2.66, 2.66, 2.67, 2.67], "Ru": [2.72, 2.84, 2.92, 2.92, 3.37]}, "guest_Voronoi_volume_A3": 13.3, "largest_move_of_the_host_A": 0.09, "segregation_energy_eV": 0.21}}, {"form": "in place of Ru, 2.8 Å from the plane", "such_places_per_nm2": 2.51, "r²SCAN": {"site_without_the_guest": {"neighbours": "8 Al at a mean 2.55 Å and 6 Ru at a mean 3.03 Å", "Voronoi_volume_A3": 13.0}, "guest_to_neighbours_A": {"Al": [2.55, 2.55, 2.6, 2.6, 2.62, 2.62, 2.63, 2.63], "Ru": [2.82, 2.84, 2.91, 2.93, 2.93]}, "guest_Voronoi_volume_A3": 13.3, "largest_move_of_the_host_A": 0.15, "guest_Bader_charge_e": -0.83, "segregation_energy_eV": 0.27}}, {"form": "in place of Ru, 3.5 Å from the plane", "such_places_per_nm2": 2.51, "r²SCAN": {"site_without_the_guest": {"neighbours": "8 Al at a mean 2.56 Å and 6 Ru at a mean 3.05 Å", "Voronoi_volume_A3": 13.1}, "guest_to_neighbours_A": {"Al": [2.53, 2.53, 2.61, 2.61, 2.62, 2.62, 2.66, 2.66], "Ru": [2.79, 2.79, 2.93, 2.93, 3.04]}, "guest_Voronoi_volume_A3": 13.4, "largest_move_of_the_host_A": 0.13, "guest_Bader_charge_e": -0.82, "segregation_energy_eV": 0.3}}, {"form": "in place of Ru, 3.5 Å from the plane (the tightest site)", "such_places_per_nm2": 2.51, "r²SCAN": {"site_without_the_guest": {"neighbours": "8 Al at a mean 2.55 Å and 6 Ru at a mean 3.01 Å", "Voronoi_volume_A3": 12.9}, "guest_to_neighbours_A": {"Al": [2.51, 2.51, 2.61, 2.61, 2.62, 2.62, 2.64, 2.64], "Ru": [2.81, 2.86, 2.94, 2.94, 3.06, 3.18]}, "guest_Voronoi_volume_A3": 13.3, "largest_move_of_the_host_A": 0.07, "guest_Bader_charge_e": -0.86, "segregation_energy_eV": 0.33}}, {"form": "in place of Ru, 1.6 Å from the plane", "such_places_per_nm2": 2.51, "r²SCAN": {"site_without_the_guest": {"neighbours": "6 Al at a mean 2.55 Å and 7 Ru at a mean 2.88 Å", "Voronoi_volume_A3": 13.2}, "guest_to_neighbours_A": {"Al": [2.5, 2.5, 2.51, 2.51, 2.61, 2.61], "Ru": [2.61, 2.61, 2.71, 2.79, 2.97, 2.97]}, "guest_Voronoi_volume_A3": 12.9, "largest_move_of_the_host_A": 0.08, "segregation_energy_eV": 0.34}}], "lowest_form": {"segregation_energy_eV": {"r²SCAN": 0.05, "PBEsol": -0.01, "RPBE": 0.0}, "agreement": "In r²SCAN, PBEsol and RPBE the value is within 0.05 eV of zero."}, "cohesion": {"method": "The cell is parted at the weakest cut that was found for the clean boundary (others may be as weak) by 13 Å of vacuum, with a dipole correction, and relaxed. The change in the work of separation is the guest's energy on the faces less that in its lowest form at the boundary (Rice and Wang's measure), so a positive one strengthens it and a negative one embrittles it. This is ideal brittle parting, with no plasticity, and it matters only as far as the guest gathers there. r²SCAN relaxed 5 of the potential's forms on the faces.", "lab_check": "Too few measurements could be compared to pass or fail our changes to cohesion in conducting compounds. r²SCAN had the right sign for 0 of 2 guests that mechanical tests find to strengthen NiAl's boundaries, or for 2 of 2 with the guest left where the cut finds it. No other compound was checked.", "doubts": ["Some of these results are doubtful; see the notes after them."], "with_the_guest_in_its_lowest_form_on_or_just_under_either_face": {"form": "in place of Ru, 0.6 Å beneath the outermost plane of a face that ends in Al, though open to the vacuum", "r²SCAN": {"site_without_the_guest": {"neighbours": "6 Al at a mean 2.54 Å and 4 Ru at a mean 3.00 Å"}, "guest_to_neighbours_A": {"Al": [2.49, 2.49, 2.56, 2.56, 2.59, 2.59], "Ru": [2.85, 2.94, 2.94, 2.99]}, "largest_move_of_the_host_A": 0.07, "guest_Bader_charge_e": -0.85, "change_in_work_function_eV": 0.0, "segregation_energy_eV": -0.5}, "change_in_work_of_separation_eV_per_guest": {"r²SCAN": -0.55, "PBEsol": -0.6, "RPBE": -0.49}, "at_this_coverage": {"r²SCAN": {"J_m2": -0.07, "percent_of_the_clean_work": -1.9}}, "agreement": "The methods agree on the sign. In r²SCAN, PBEsol and RPBE it lowers the work of separation of the boundary. They span 0.11 eV, or 18% of the largest."}, "with_the_guest_left_where_that_cut_finds_it": {"form": "in place of Ru, 1.0 Å beneath the outermost plane of a face that ends in Al, though open to the vacuum", "r²SCAN": {"site_without_the_guest": {"neighbours": "8 Ru at a mean 2.69 Å and 3 Al at a mean 3.00 Å"}, "guest_to_neighbours_A": {"Ru": [2.56, 2.56, 2.59, 2.59, 2.66, 2.66, 2.9, 2.9], "Al": [2.82, 3.11, 3.22]}, "largest_move_of_the_host_A": 0.12, "guest_Bader_charge_e": 0.0, "change_in_work_function_eV": -0.07, "segregation_energy_eV": -0.18}, "change_in_work_of_separation_eV_per_guest": {"r²SCAN": -0.23, "PBEsol": -0.05, "RPBE": -0.11}, "at_this_coverage": {"r²SCAN": {"J_m2": -0.03, "percent_of_the_clean_work": -0.8}}, "agreement": "In r²SCAN and RPBE it lowers the work of this parting, which isn't the easiest. In PBEsol the value is within 0.05 eV of zero. They span 0.18 eV, or 78% of the largest."}, "notes_on_the_results": {"doubts": ["In r²SCAN, on the faces, the cell without the guest is magnetic, which may be an artefact."]}}, "structure": {"about": "The lowest form at the boundary, relaxed in r²SCAN, in Å, from the guest outwards. The boundary is normal to z.", "cell": [[8.949, 0.0, 0.0], [0.0, 13.341, 0.0], [0.0, 0.0, 23.119]], "atoms": "Cu 0.00 0.00 0.00; Al 0.00 0.31 2.33; Ru -1.52 0.60 -1.97; Ru 1.52 0.60 -1.97; Ru -1.48 -1.98 -0.85; Ru 1.49 -1.98 -0.85; Al 0.00 2.53 -1.21; Ru -1.49 2.08 1.16; Ru 1.50 2.08 1.15; Al 0.00 -2.66 0.98; Ru -3.13 -0.07 -0.05; Ru 3.13 -0.07 -0.05; Al 0.00 -1.34 -2.83; Ru -1.49 -1.76 2.72; Ru 1.50 -1.76 2.72; Al -2.97 0.34 2.35; Al 2.98 0.34 2.35; Al -2.98 2.53 -1.16; Al 2.98 2.53 -1.16; Al -2.97 -2.67 0.97; Al 2.98 -2.67 0.97; Al 0.00 4.09 1.04; Al 0.00 1.31 -4.08; Al 0.00 -4.10 -1.35; Al -2.96 -1.37 -2.85; Al 2.97 -1.37 -2.85; Al 0.00 2.90 3.43; Ru -1.49 0.96 4.18; Ru 1.49 0.96 4.18; Ru -1.49 3.25 -3.29; Ru 1.50 3.25 -3.29; Al 0.00 -1.07 4.79; Ru -1.49 4.65 -0.78; Ru 1.49 4.65 -0.78; Ru -4.47 0.61 -2.06; Ru -1.49 -3.38 -3.38; Ru 1.49 -3.38 -3.38; Ru -4.47 -2.08 -0.91; Ru -1.48 -0.68 -4.77; Ru 1.49 -0.68 -4.77; Ru -1.49 -4.74 0.94; Ru 1.49 -4.74 0.94; Al 0.00 -3.74 3.46; Ru -4.47 2.12 1.25; Al -2.98 4.11 1.05; Al 2.98 4.11 1.05; Al -2.94 1.31 -4.10; Al 2.94 1.31 -4.10; Al -2.94 -4.11 -1.36; Al 2.94 -4.11 -1.36; Al -2.98 2.91 3.43; Al 2.99 2.91 3.43; Ru -4.47 -1.73 2.68; Al -2.98 -1.07 4.78; Al 2.99 -1.07 4.78; Ru -1.49 4.95 2.78; Ru 1.49 4.95 2.78; Al -2.99 -3.74 3.46; Al 2.99 -3.74 3.46; Al 0.00 5.30 -2.79; Al 0.00 -2.73 -5.37; Ru -4.47 0.97 4.19; Al 0.00 1.67 6.17; Ru -4.47 3.20 -3.28; Ru -1.49 -3.04 5.44; Ru 1.49 -3.04 5.44; Ru -4.47 4.65 -0.78; Ru -1.48 -6.02 -2.10; Ru -4.47 -3.39 -3.38; Ru 1.49 -6.02 -2.10; Ru -4.47 -0.67 -4.76; Ru -4.47 -4.73 0.93; Ru -1.48 1.98 -6.10; Ru 1.49 1.98 -6.10; Al 0.00 3.93 -5.31; Al 0.00 -6.65 -0.23; Al -2.99 5.30 -2.79; Al 2.99 5.30 -2.79; Ru -1.49 3.64 5.43; Ru 1.49 3.64 5.43; Al -2.98 -2.72 -5.37; Al 2.98 -2.72 -5.37; Al 0.00 -5.36 -4.12; Al 0.00 0.01 -6.77; Al 0.00 -6.34 2.37; Ru -1.49 -0.37 6.78; Ru 1.49 -0.37 6.78; Al -2.98 1.67 6.17; Al 2.98 1.67 6.17; Ru -1.49 -5.67 4.20; Ru 1.49 -5.67 4.20; Ru -4.47 4.95 2.78; Al -2.98 3.93 -5.31; Al 2.99 3.93 -5.31; Al -2.98 -6.64 -0.23; Al 2.98 -6.64 -0.23; Al -2.98 0.01 -6.76; Al -2.98 -6.34 2.36; Al -2.98 -5.36 -4.12; Al 2.98 -6.34 2.36; Al 2.98 0.01 -6.76; Al 2.98 -5.36 -4.12; Al 0.00 5.63 4.83; Ru -4.47 -3.03 5.44; Ru -1.49 5.96 -4.75; Ru 1.49 5.96 -4.75; Ru -1.49 -2.02 -7.36; Ru 1.49 -2.02 -7.36; Ru -4.47 -6.01 -2.09; Al 0.00 -2.36 7.43; Ru -4.47 1.98 -6.08; Ru -1.49 -4.69 -6.11; Ru 1.49 -4.69 -6.11; Ru -4.47 3.64 5.43; Al 0.00 -4.98 6.25; Al -2.98 5.63 4.83; Al 2.98 5.63 4.83; Ru -4.47 -0.37 6.78; Al -2.98 -2.36 7.43; Al 2.98 -2.36 7.43; Ru -4.47 -5.67 4.19; Al 0.00 2.67 -8.09; Al -2.98 -4.98 6.25; Al 2.99 -4.98 6.25; Al 0.00 4.32 7.43; Ru -1.49 2.34 8.17; Ru 1.49 2.34 8.17; Al 0.00 0.32 8.69; Ru -1.49 4.60 -7.37; Ru 1.49 4.60 -7.37; Ru -4.47 5.95 -4.75; Ru -4.47 -2.02 -7.36; Ru -4.47 -4.70 -6.12; Ru -1.49 0.69 -8.84; Ru 1.49 0.69 -8.84; Al -2.98 2.66 -8.08; Al 2.99 2.66 -8.08; Al 0.00 -3.97 -8.11; Al -2.98 4.32 7.43; Al 2.98 4.32 7.43; Al -2.98 0.32 8.69; Al 2.99 0.32 8.69; Al 0.00 -1.39 -9.20; Ru -1.49 6.34 6.81; Ru 1.49 6.34 6.81; Ru -1.49 -4.26 8.28; Ru 1.49 -4.26 8.28; Al 0.00 6.65 -6.73; Al -2.98 -3.97 -8.11; Al 2.98 -3.97 -8.11; Ru -4.47 2.34 8.17; Ru -4.47 4.61 -7.36; Al -2.98 -1.39 -9.20; Al 2.98 -1.39 -9.20; Ru -1.49 -1.65 9.53; Ru 1.49 -1.65 9.53; Al -2.98 6.65 -6.73; Al 2.98 6.65 -6.73; Ru -4.47 0.69 -8.84; Ru -4.47 6.34 6.81; Ru -4.47 -4.26 8.28; Al 0.00 5.26 -9.20; Al 0.00 3.06 10.19; Ru -4.47 -1.65 9.53; Al 0.00 1.60 -10.59; Ru -1.49 -6.02 -8.77; Ru 1.49 -6.02 -8.77; Ru -1.49 4.97 9.46; Ru 1.49 4.97 9.45; Al 0.00 -6.34 8.77; Ru -1.49 0.96 10.68; Ru 1.49 0.96 10.68; Ru -1.49 -3.19 -10.30; Ru 1.49 -3.19 -10.30; Al -2.98 5.26 -9.20; Al 2.98 5.26 -9.20; Al 0.00 -3.57 10.42; Al -2.98 3.06 10.19; Al 2.98 3.06 10.19; Al -2.98 1.60 -10.59; Al 2.98 1.60 -10.59; Al -2.98 -6.34 8.77; Al 2.98 -6.34 8.77; Ru -1.49 3.67 -10.64; Ru 1.49 3.67 -10.64; Al -2.98 -3.57 10.42; Al 2.98 -3.57 10.42; Ru -4.47 -6.02 -8.77; Ru 0.00 -1.01 11.52; Ru -4.47 4.97 9.46; Ru -4.47 0.96 10.68; Ru -4.47 -3.19 -10.30; Al 0.00 -5.18 -10.51; Ru -2.98 -1.01 11.52; Ru 2.98 -1.01 11.52; Al -2.98 -5.18 -10.51; Al 2.98 -5.18 -10.51; Ru -4.47 3.67 -10.64; Ru -1.49 -5.70 10.78; Ru 1.49 -5.70 10.78; Al 0.00 5.59 11.32; Al -2.98 5.59 11.32; Al 2.98 5.59 11.32; Ru -4.47 -5.70 10.78"}, "run_times": ["relaxations with the learned potential PET-MAD, which propose the guest's sites, 3 runs (128 to 204 atoms): 42 to 284 s each on 16 vCPUs (AMD EPYC).", "r²SCAN relaxation, 10 runs (128 to 204 atoms): 93 to 483 s each on 8 vCPUs (AMD EPYC, Intel Xeon).", "r²SCAN single point, with a search for lower electronic states, in the DFT code, 9 runs (128 to 204 atoms): 162 to 1,461 s each on 16 vCPUs (AMD EPYC, Intel Xeon).", "PBEsol stresses of the perfect crystal, for its lattice, in the DFT code (2 atoms): 5 s on 16 vCPUs (AMD EPYC).", "PBEsol single point, with a search for lower electronic states, in the DFT code, 3 runs (128 to 204 atoms): 120 to 368 s each on 16 vCPUs (AMD EPYC, Intel Xeon).", "PBEsol single point, with a search for lower electronic states, in the DFT code, 2 runs (128 to 204 atoms): 17 to 41 s each on one H200.", "RPBE stresses of the perfect crystal, for its lattice, in the DFT code (2 atoms): 5 s on 16 vCPUs (AMD EPYC).", "RPBE single point, with a search for lower electronic states, in the DFT code, 3 runs (128 to 204 atoms): 109 to 581 s each on 16 vCPUs (AMD EPYC, AMD EPYC 9755, Intel Xeon).", "RPBE single point, with a search for lower electronic states, in the DFT code, 3 runs (128 to 204 atoms): 21 to 52 s each on one H100.", "r²SCAN relaxation, 6 runs (204 atoms): 1,555 to 2,681 s each on 16 vCPUs (AMD EPYC, AMD EPYC 9755, Intel Xeon).", "r²SCAN relaxation (204 atoms): 50 s on one H100.", "r²SCAN single point, with a search for lower electronic states, in the DFT code (204 atoms): 294 s on one H200.", "r²SCAN single point, with a search for lower electronic states, in the DFT code, 3 runs (204 atoms): 169 to 196 s each on one H100.", "PBEsol single point, with a search for lower electronic states, in the DFT code, 2 runs (204 atoms): 36 to 41 s each on one H100.", "RPBE single point, with a search for lower electronic states, in the DFT code (204 atoms): 46 s on one H200."]}